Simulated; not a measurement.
{"formula": "PrFeO3", "space_group": "Pnma", "property": "magnetic ordering temperature, exchange couplings and magnons", "method": {"name": "r²SCAN linear response, with a classical Monte Carlo", "program": "Our DFT code and UppASD 6.0.2", "known_error": "On insulators it came within a fifth of the measured ordering temperature for 10 of 16 in our first test, but within a quarter for only 3 of 11 in a second, where it gave 0.5 to 5 times the measured one."}, "notes": ["The spins are turned slightly, with all the electrons free to relax, and the energy is mapped on E = −Σ J e·e over pairs of unit vectors, so a positive J favours parallel spins.", "The magnons are from linear spin-wave theory without anisotropy.", "The response is on a k-mesh of 90 points, with 212 empty bands and a smearing of 0.05 eV.", "The response leaves out the U with which the crystal was relaxed.", "The Curie–Weiss temperature is much rougher than an ordering temperature, and can have the wrong sign where couplings compete.", "A coupling's neighbours are the number of such pairs that an atom of its first site has, on average.", "With the same couplings, quantum spins S would have mean-field and Curie–Weiss temperatures (S + 1)/S times as large as these classical ones.", "For Cr, Mn, Fe and Ni, r²SCAN's couplings are about 1.1 to 1.7 times too strong (judging by Alaei et al., arXiv:2504.15764). Classical spins order too low, which partly hides that in the temperature.", "The remaining notes are on the crystal's structure and ground state.", "Pr is calculated as trivalent, with its 4f electrons held in the core, so their moment and levels are left out. Its PAW file is pslibrary's, regenerated with an added f projector that was set by agreement with VASP.", "Pr's filled 4f level can really lie above the anions' bands, and narrow the gap greatly.", "In our tests on oxides, the gap in r²SCAN with a U missed measured ones by 0.5 eV on average, and was about as often too wide as too narrow.", "r²SCAN+U can choose the wrong magnetic order, or give one to a crystal that really has none."], "values": {"neel_temperature_without_4f_moments_K": 649, "mean_field_temperature_without_4f_moments_K": 880, "curie_weiss_temperature_without_4f_moments_K": -811, "model_keeps_the_order": true, "magnon_bandwidth_meV": 101, "fastest_magnon_speed_km_per_s": 35, "mean_spins_with_what_they_induce_μB": {"Fe": 4.71}, "chief_couplings": [{"pair": "Fe–Fe", "distance_Å": 3.91, "neighbours": 2, "spins": "opposed", "J_meV": -35.0}, {"pair": "Fe–Fe", "distance_Å": 3.93, "neighbours": 4, "spins": "opposed", "J_meV": -36.6}, {"pair": "Fe–Fe", "distance_Å": 7.86, "neighbours": 4, "spins": "parallel", "J_meV": 1.5}]}, "structure": {"cell": {"a": 5.612, "b": 7.827, "c": 5.503}, "sites": [["Pr", "4c", 0.0463, 0.25, 0.489], ["Fe", "4a", 0, 0, 0], ["O", "4c", 0.4794, 0.25, 0.5824], ["O", "8d", 0.2106, 0.5442, 0.711]], "relaxed_in": "r²SCAN+U (U = 2.5 eV on Fe)", "starting_structure": "a measured one from the Crystallography Open Database"}, "measured": ["The measured magnetic order of its Fe atoms is antiferromagnetic, in a G-type pattern, at 8 K, by neutron diffraction (quoted by Massa et al., “Low temperature Terahertz Spectroscopy of LaFeO₃, PrFeO₃, ErFeO₃, and LuFeO₃: magnon resonances and ground multiplet transitions”).", "The measured Néel temperature of its Fe atoms is about 703 K (quoted by Massa et al., arXiv:2303.02786, 2023).", "A real order can be non-collinear, or repeat over a longer distance than any of the few arrangements that are calculated."], "ground_state": {"method": "r²SCAN+U", "program": "our DFT code", "energy_above_hull_meV_per_atom": 0, "magnetic_order_without_4f_moments": "antiferromagnetic"}, "notes_on_the_results": {"notes": ["In this calculation it is an insulator. The 4f spins of Pr are left out, since those electrons are held in the core. So these results are for the other spins alone. In the real crystal the 4f spins couple to those, which can change the order, its temperature and its magnons, most where the other spins' own couplings are weak.", "All of one atom's couplings add up to: Fe +227 meV. In such a sum each counts as positive where it favours this order. The model fades them out between 7 and 14 Å, and each sum is of the faded ones, though the chief couplings are given whole. In the model, parallel spins lie 219 meV per spin above this order, with the structure held.", "In the model this order is stable against every small turn, so no spiral, canting or other order lies lower."]}, "run_times": {"this_property": ["Our DFT code, r²SCAN single point (20 atoms, 72 k-points, spin-polarised, light settings): 8 s on 16 vCPUs (AMD EPYC).", "Our DFT code, r²SCAN single point with exchange couplings (20 atoms, 90 k-points, spin-polarised): 4.2 min on 16 vCPUs (AMD EPYC).", "UppASD, classical Heisenberg Monte Carlo temperature scan with the model's ground state and spin waves (4 spins and 356 couplings per cell, supercells of some thousands of spins): 20 s on 16 vCPUs (AMD EPYC).", "Together these used 75 vCPU-minutes."]}}